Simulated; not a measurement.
{"conductor": "PtSi (MnP type)", "space_group": "Pnma (62)", "shape": "a free-standing (010) film", "atoms_in_the_bare_cut's_repeat": "Pt12Si12", "nominal_thickness_nm_at_r²SCAN's_lattice": 1.08, "series": ["The (010) films of PtSi (MnP type)", "Conductors' bare films of about 1.15 nm in thickness"], "about": "The ballistic conductance counts the channels that are open along the current, with the atoms at rest. It's the most that this perfect periodic structure could pass, with ideal contacts, and isn't a resistivity: a real line conducts far less once it's longer than a mean free path, and roughness can scatter its surface's states most.", "method": "Plane-wave PAW DFT in VASP, in r²SCAN, PBEsol, RPBE and PBEsol+SOC, at 450 eV, with the datasets Si and Pt, about 15 Å of vacuum and no dipole correction. The structure is r²SCAN's, and in PBEsol and RPBE it's scaled evenly to that method's own bulk volume, without being relaxed again. PBEsol+SOC adds spin–orbit coupling to PBEsol's converged potential, without further self-consistency. The self-consistent run, which gives the work function, has a Gaussian smearing of 0.06 eV, and k-points that span 60 Å or more. In its fixed potential we took the bands and their slopes at 64 k-points in r²SCAN. Our own script then continued each level linearly across its cell of that mesh, found the chemical potential at 300 K, and averaged the number of open channels over the electrons' energies. The bulk's values are calculated likewise, along the same direction. The nominal thickness is that of a layer that holds the conductor's atoms at the bulk's mean volume for an atom. The excess energy is at 0 K, over as much of the bulk crystal as its atoms make. 1 fΩ m² is 10⁻¹⁵ Ω m², and one quantum is 77.5 µS.", "structure_found_by": "It's a flat cut through the crystal. It keeps r²SCAN's bulk lattice along its plane, in the shortest repeat. PBEsol relaxed all its atoms, both as cut and from a shaken start with no symmetry. The shaken one ended no lower, to within 8 meV, so r²SCAN then relaxed the other. Longer repeats and other packings weren't searched, so it needn't be the lowest form, and a real film might reconstruct or break up. r²SCAN's relaxation has 0.1 eV of smearing, and k-points that span 40 Å or more. With those it also tried a start with parallel moments and one with mixed signs. No moment of 0.1 μB stayed that lowers the cell by 3 meV, so the final runs start with no spin.", "tests": "Our sums gave free electrons' exact conductance within 1% in one, two and three dimensions, but they can miscount at a node or a small gap, usually upwards, unless the mesh there is very fine. Several metals' bulk conductances are within about 1% of those that a second code, our DFT code, gave by another method, and CoSi's and CuAl2's within 3%. A finer mesh moved most tested bulks' by at most about 1%. In seven films, of Cu, Ru, Mo, NiAl, MoP, CoSi and NbAs, a cutoff of 600 eV, 5 Å more vacuum, denser k-points or a finer mesh for the bands moved r²SCAN's conductance by at most 1.1%, its excess energy by 0.4% and its work function by 0.03 eV (0.7%). ", "lab_check": "The conductance hasn't been checked against measurements. The work functions missed our check, on 24 clean faces of ten elements, in films of 1.5 nm or more, against Derry, Kern and Worth's recommended values (as arXiv:1902.07811 quotes them). On average r²SCAN's were 0.28 eV (5.9%) off, PBEsol's 0.20 eV (4.2%) and RPBE's 0.41 eV (8.7%), mostly too low, where our mark was 5%. Their changes between faces were 38 to 43% off, against a mark of 35%, though about 89% had the right sign.", "results": {"r²SCAN": {"ballistic_conductance_along": {"[100]": {"in_quanta_of_2e2_over_h_per_nm_of_width": 5.78, "per_area_of_the_cross_section_per_fOhm_m2": 0.413, "the_bulk's_per_fOhm_m2": 0.456, "over_the_bulk's": 0.905, "quanta_with_the_chemical_potential_shifted_by_eV": {"-0.2": 5.23, "-0.1": 5.36, "+0.1": 5.71, "+0.2": 4.91}, "conductivity_over_the_bulk's_if_all_states_had_one_lifetime": 0.563}, "[001]": {"in_quanta_of_2e2_over_h_per_nm_of_width": 4.83, "per_area_of_the_cross_section_per_fOhm_m2": 0.345, "the_bulk's_per_fOhm_m2": 0.391, "over_the_bulk's": 0.884, "quanta_with_the_chemical_potential_shifted_by_eV": {"-0.2": 3.42, "-0.1": 4.42, "+0.1": 4.92, "+0.2": 5.04}, "conductivity_over_the_bulk's_if_all_states_had_one_lifetime": 0.519}}, "density_of_states_at_the_chemical_potential_per_eV_and_atom_of_the_conductor": 0.342, "the_bulk's_density_of_states": 0.222, "work_function_eV": 4.99, "excess_energy_eV_per_atom": 0.271, "excess_energy_per_nominal_surface_J_m2": 1.56}, "PBEsol": {"lengths_scaled_by": 0.9954, "ballistic_conductance_along": {"[100]": {"in_quanta_of_2e2_over_h_per_nm_of_width": 5.77, "per_area_of_the_cross_section_per_fOhm_m2": 0.415, "the_bulk's_per_fOhm_m2": 0.45, "over_the_bulk's": 0.922, "quanta_with_the_chemical_potential_shifted_by_eV": {"-0.2": 5.3, "-0.1": 5.28, "+0.1": 5.71, "+0.2": 4.97}, "conductivity_over_the_bulk's_if_all_states_had_one_lifetime": 0.55}, "[001]": {"in_quanta_of_2e2_over_h_per_nm_of_width": 4.92, "per_area_of_the_cross_section_per_fOhm_m2": 0.353, "the_bulk's_per_fOhm_m2": 0.398, "over_the_bulk's": 0.888, "quanta_with_the_chemical_potential_shifted_by_eV": {"-0.2": 3.26, "-0.1": 4.52, "+0.1": 4.92, "+0.2": 5.13}, "conductivity_over_the_bulk's_if_all_states_had_one_lifetime": 0.519}}, "density_of_states_at_the_chemical_potential_per_eV_and_atom_of_the_conductor": 0.355, "the_bulk's_density_of_states": 0.233, "work_function_eV": 4.97, "excess_energy_eV_per_atom": 0.292, "excess_energy_per_nominal_surface_J_m2": 1.7}, "RPBE": {"lengths_scaled_by": 1.0107, "ballistic_conductance_along": {"[100]": {"in_quanta_of_2e2_over_h_per_nm_of_width": 5.8, "per_area_of_the_cross_section_per_fOhm_m2": 0.41, "the_bulk's_per_fOhm_m2": 0.434, "over_the_bulk's": 0.945, "quanta_with_the_chemical_potential_shifted_by_eV": {"-0.2": 5.37, "-0.1": 5.27, "+0.1": 5.3, "+0.2": 4.77}, "conductivity_over_the_bulk's_if_all_states_had_one_lifetime": 0.601}, "[001]": {"in_quanta_of_2e2_over_h_per_nm_of_width": 4.86, "per_area_of_the_cross_section_per_fOhm_m2": 0.344, "the_bulk's_per_fOhm_m2": 0.384, "over_the_bulk's": 0.895, "quanta_with_the_chemical_potential_shifted_by_eV": {"-0.2": 3.42, "-0.1": 4.45, "+0.1": 4.87, "+0.2": 4.92}, "conductivity_over_the_bulk's_if_all_states_had_one_lifetime": 0.535}}, "density_of_states_at_the_chemical_potential_per_eV_and_atom_of_the_conductor": 0.374, "the_bulk's_density_of_states": 0.243, "work_function_eV": 4.8, "excess_energy_eV_per_atom": 0.219, "excess_energy_per_nominal_surface_J_m2": 1.23}, "PBEsol+SOC": {"lengths_scaled_by": 0.9954, "ballistic_conductance_along": {"[100]": {"in_quanta_of_2e2_over_h_per_nm_of_width": 5.67, "per_area_of_the_cross_section_per_fOhm_m2": 0.407, "the_bulk's_per_fOhm_m2": 0.451, "over_the_bulk's": 0.903, "quanta_with_the_chemical_potential_shifted_by_eV": {"-0.2": 5.11, "-0.1": 5.16, "+0.1": 5.64, "+0.2": 5.03}, "conductivity_over_the_bulk's_if_all_states_had_one_lifetime": 0.528}, "[001]": {"in_quanta_of_2e2_over_h_per_nm_of_width": 4.67, "per_area_of_the_cross_section_per_fOhm_m2": 0.336, "the_bulk's_per_fOhm_m2": 0.39, "over_the_bulk's": 0.861, "quanta_with_the_chemical_potential_shifted_by_eV": {"-0.2": 2.9, "-0.1": 4.28, "+0.1": 4.76, "+0.2": 4.74}, "conductivity_over_the_bulk's_if_all_states_had_one_lifetime": 0.494}}, "density_of_states_at_the_chemical_potential_per_eV_and_atom_of_the_conductor": 0.356, "the_bulk's_density_of_states": 0.242}}, "agreement_on_the_conductance_per_area": {"[100]": {"range_across_methods_as_percent_of_their_mean": 2, "it_is": "below the bulk's in every method"}, "[001]": {"range_across_methods_as_percent_of_their_mean": 5, "it_is": "below the bulk's in every method"}}, "inside_the_film": {"about": "In r²SCAN. The shares of the conductance along [100] weigh each state by its projections on the atoms' spheres, which favour d orbitals.", "layers": 6, "spacings_of_the_top_layers_in_the_bulk_and_here_A": [[1.807, 1.682], [1.807, 1.809], [1.807, 1.797]], "percent_of_the_conductance_by_layer_from_the_top": [["Pt2Si2", 19.9], ["Pt2Si2", 16.1], ["Pt2Si2", 14.0], ["Pt2Si2", 14.0], ["Pt2Si2", 16.1], ["Pt2Si2", 19.9]]}, "structure_in_r²SCAN": {"repeat_A": [[5.6158, 0.0, 0.0], [0.0, 5.953, 0.0]], "currents'_directions": {"[100]": [1.0, 0.0, 0.0], "[001]": [0.0, -1.0, 0.0]}, "atoms_A": [["Pt", 2.758, 1.812, 7.711], ["Pt", 5.566, 1.164, 7.711], ["Si", 1.794, -0.366, 7.511], ["Si", 4.602, -2.61, 7.511], ["Pt", 2.777, -1.767, 9.3], ["Pt", 5.585, -1.21, 9.3], ["Si", 3.839, 0.477, 9.285], ["Si", 1.031, -3.453, 9.285], ["Pt", 2.841, 1.816, 11.115], ["Pt", 5.649, 1.161, 11.115], ["Si", 1.804, -0.482, 11.088], ["Si", 4.612, -2.494, 11.088], ["Pt", 2.775, -1.816, 12.885], ["Pt", 5.583, -1.161, 12.885], ["Si", 3.812, 0.482, 12.912], ["Si", 1.004, -3.458, 12.912], ["Pt", 2.839, 1.767, 14.7], ["Pt", 5.647, 1.21, 14.7], ["Si", 1.777, -0.477, 14.715], ["Si", 4.585, -2.5, 14.715], ["Pt", 2.857, -1.812, 16.289], ["Pt", 5.665, -1.164, 16.289], ["Si", 3.821, 0.366, 16.489], ["Si", 1.014, -3.343, 16.489]]}, "run_times": ["r²SCAN relaxation of a bulk crystal, in VASP, 2 runs (8 atoms): 146 to 396 s each on 16 vCPUs (AMD EPYC).", "r²SCAN bands of a bulk crystal, in VASP (8 atoms): 696 s on 32 vCPUs (AMD EPYC).", "PBEsol relaxation of a bulk crystal, in VASP, 2 runs (8 atoms): 35 to 185 s each on 16 vCPUs (Intel Xeon).", "PBEsol bands of a bulk crystal, in VASP (8 atoms): 383 s on 32 vCPUs (Intel Xeon).", "RPBE relaxation of a bulk crystal, in VASP, 2 runs (8 atoms): 37 to 181 s each on 16 vCPUs (AMD EPYC, Intel Xeon).", "RPBE bands of a bulk crystal, in VASP (8 atoms): 431 s on 32 vCPUs (AMD EPYC).", "PBEsol bands with spin–orbit coupling of a bulk crystal, in VASP (8 atoms): 1,578 s on 32 vCPUs (AMD EPYC).", "PBEsol relaxation of a film, in VASP, 2 runs (24 atoms): 339 to 894 s each on 32 vCPUs (AMD EPYC, Intel Xeon).", "r²SCAN relaxation of a film, in VASP (24 atoms): 1,159 s on 32 vCPUs (AMD EPYC).", "r²SCAN single point of a film, in VASP, 2 runs (24 atoms): 942 to 1,203 s each on 32 vCPUs (Intel Xeon).", "r²SCAN bands of a film, in VASP (24 atoms): 2,497 s on 32 vCPUs (AMD EPYC).", "r²SCAN single point of a bulk crystal, in VASP (8 atoms): 255 s on 16 vCPUs (Intel Xeon).", "PBEsol bands of a film, in VASP (24 atoms): 756 s on 32 vCPUs (AMD EPYC).", "PBEsol single point of a bulk crystal, in VASP (8 atoms): 108 s on 16 vCPUs (Intel Xeon).", "RPBE bands of a film, in VASP (24 atoms): 1,177 s on 32 vCPUs (AMD EPYC).", "RPBE single point of a bulk crystal, in VASP (8 atoms): 213 s on 16 vCPUs (AMD EPYC).", "PBEsol bands with spin–orbit coupling of a film, in VASP (24 atoms): 2,690 s on 32 vCPUs (AMD EPYC)."]}